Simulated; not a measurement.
{"formula": "NaHgMnCl6", "space_group": "C2/c", "property": "refractive index and optical absorption", "method": {"name": "r²SCAN+U+rVV10 by independent particles, moved to HSE06's gap, without excitons, local fields, phonons or spin–orbit coupling", "program": "dft", "known_error": "We have no test on magnets, and in our tests on 54 other crystals with direct gaps over 1.2 eV, it missed the refractive index measured below the gap by 3% on average."}, "notes": ["The onsets share the error of HSE06's gap. In our tests on 44 magnetic insulators of 3d metals, HSE06 missed the measured gap, mostly an edge of absorption, by 0.7 eV on average, and was usually too wide.", "The remaining notes are on the crystal's structure and ground state.", "In our tests on five chlorides and bromides, the gap in r²SCAN with a U was up to 1.5 eV too narrow.", "r²SCAN+U+rVV10 can choose the wrong magnetic order, or give one to a crystal that really has none."], "caution": "Some of these results are doubtful; see the notes after them.", "structure": {"cell": {"a": 6.882, "b": 10.79, "c": 11.821, "beta": 93.94}, "sites": [["Na", "4a", 0, 0, 0], ["Hg", "4e", 0, 0.311, 0.25], ["Mn", "4e", 0, 0.6636, 0.25], ["Cl", "8f", 0.1365, 0.4907, 0.8685], ["Cl", "8f", 0.1521, 0.1889, 0.8657], ["Cl", "8f", 0.2004, 0.1615, 0.3742]], "relaxed_in": "r²SCAN+U+rVV10 (U = 1.7 eV on Mn)", "starting_structure": "a calculated one from the Alexandria database"}, "values": {"refractive_index_at_long_wavelengths": 1.97, "electronic_permittivity": 3.88, "refractive_index_at_589_nm": 2.46, "refractive_index_at_589_nm_by_polarisation": {"at 31° from a": 1.86, "at 36° from c": 2.6, "at 10° from b": 2.81}, "birefringence_at_long_wavelengths": 0.295, "birefringence_at_589_nm": 0.953, "abbe_number": null, "onset_of_direct_absorption_at_1_per_μm_eV": 2.07, "onset_above_band_gap_eV": 0.05, "onset_of_direct_absorption_at_10_per_μm_eV": 2.17, "direct_absorption_at_589_nm_per_μm": 3.2, "efficiency_of_an_ideal_solar_cell_0.5_μm_thick_by_direct_absorption_percent": 19.4}, "ground_state": {"method": "r²SCAN+U+rVV10", "program": "dft", "energy_above_hull_meV_per_atom": 25, "magnetic_order": "antiferromagnetic"}, "notes_on_the_results": {"notes": ["Every transition is moved up by 1.03 eV, which makes the least direct gap 2.06 eV, as in HSE06. The band gap in HSE06 is 2.02 eV, and without phonons nothing is absorbed between the two.", "The transition across r²SCAN+U+rVV10's least direct gap is forbidden or nearly so: its Kane energy 2|p|²/m is under 0.01 eV. The first transition at that point whose mean Kane energy is 1 eV or more lies 2.63 eV higher.", "Some polarisation reaches 1 per μm at 2.06 eV, and at 2.61 eV all of them do, a spread of 0.56 eV. The first polarisation lies at 39° from b and the last at 25° from a, 80° apart. In between, the strongest absorption falls back to 0.23 per μm, at 2.38 eV.", "Up to 9 eV, the mean ε₂, smoothed by 0.1 eV, has 5 peaks, of which the lowest in energy and the most prominent are 1.6 at 2.2 eV, 1.7 at 3.6 eV, 2.7 at 4.7 eV and 2.8 at 6.4 eV.", "Light of 589 nm lies above the direct gap, so the index there is the real part of a complex one, which we haven't tested and which can change fast with the wavelength. The mean index doesn't rise from 656 nm to 486, where it is 2.15 and 2.03, so it has no Abbe number.", "Sunlight (AM1.5G) offers 14.0 mA/cm² above the band gap of 2.02 eV, of which a film 500 nm thick on a mirror, with no reflection at its front, absorbs 12.3. With only the radiative loss of a perfect absorber with that gap, a film's efficiency would be 19.4%. That is as uncertain as the absorption near the edge.", "The shift exceeds the gap that it corrects, so the strength of the absorption near the edge is uncertain. Where that absorption is strong, the index is uncertain too, even at long wavelengths. In a magnet one shift for all transitions is crude, and those within an ion's own shell, which colour many such crystals, are missing. If p, d or f levels of Hg form a band edge, spin–orbit coupling mixes them, which can brighten a weak or forbidden transition, though not one that parity forbids, and can shrink the spread between polarisations.", "The remaining notes are on the crystal's structure and ground state.", "The crystal's relaxation began in space group P-31c with 18 atoms in the primitive cell, and didn't keep that symmetry."]}, "run_times": {"this_property": ["HSE06 single point with band energies (36 atoms, 8 k-points, bands at 6 k-points, spin-polarised): 1.7 min on 32 vCPUs (Intel Xeon).", "r²SCAN+U+rVV10 single point with independent-particle optics (36 atoms, 54 k-points, 352 bands, k·p interpolation between the k-points, spin-polarised): 7.6 min on 16 vCPUs (Intel Xeon).", "r²SCAN+U+rVV10 single point with independent-particle optics (36 atoms, 54 k-points, 1 k-point for the optics, 73 empty bands, spin-polarised): 2.1 min on 16 vCPUs (Intel Xeon).", "Together these used 3.5 vCPU-hours."]}}